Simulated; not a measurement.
{"formula": "Fe2NiSi", "space_group": "F-43m", "property": "phonon-limited electrical resistivity", "method": {"name": "Harmonic phonons and their coupling to each spin's electrons by linear response in PBEsol, without spin–orbit coupling, and then the Boltzmann equation with the spins held in the ground state's order, whose result our own script scales to the converged plasma energies", "program": "dft", "known_error": "It leaves out magnons and disorder of the spins, and in our tests it gave 0.24 to 0.79 times the measured resistivities of seven magnets that are ordered at 300 K, and Fe's current a polarisation of 21%, against 77% measured in a film (arXiv:2412.20531)."}, "notes": ["The mesh of phonons stands for a supercell 12 Å wide.", "The current is shared between the spins by Ziman's formula, as if only phonons scattered, and no collision flipped a spin.", "Magnons and disorder of the spins are left out. They add to the resistivity and mix the two spins' currents, the more so the nearer the ordering temperature is, which isn't calculated here.", "A magnet's phonons are interpolated plainly, with no correction from the mesh for the Fermi surface, which can put λ a fifth or more off.", "These numbers are for spins that are held in order, which can itself make directions differ. If the real crystal orders only below 300 K, or not at all, then at 300 K its current isn't polarised, and any disordered moments may scatter more than the phonons do.", "It's in PBEsol since we don't run r²SCAN's linear response on magnets.", "The remaining notes are on the crystal's structure and ground state.", "r²SCAN puts the magnetic metals Cr, Fe and Co too low in energy beside many of their compounds, so one that has been made can seem unstable, most of all where that element is among its competing phases.", "r²SCAN can give a metal moments that are too large, or that the real one lacks, and can choose the wrong order."], "caution": "Some of these results are doubtful; see the notes after them.", "structure": {"cell": {"a": 5.624}, "sites": [["Fe", "4a", 0, 0, 0], ["Fe", "4c", 0.25, 0.25, 0.25], ["Ni", "4b", 0.5, 0.5, 0.5], ["Si", "4d", 0.75, 0.75, 0.75]], "relaxed_in": "r²SCAN", "starting_structure": "a calculated one from the Materials Cloud three-dimensional crystals database, as copied in the data set Massive Atomic Diversity"}, "values": {"resistivity_300K_microohm_cm": 11, "current_weighted_mean_free_path_300K_nm": 11, "currents_spin_polarisation_towards_the_majority_percent": 84, "carriers_by_spin": {"majority": {"plasma_energy_eV": 5.1, "states_at_fermi_level_per_eV_per_atom": 0.24, "electron_phonon_coupling_lambda": 0.26, "transport_electron_phonon_coupling": 0.28}, "minority": {"plasma_energy_eV": 2.5, "states_at_fermi_level_per_eV_per_atom": 0.89, "electron_phonon_coupling_lambda": 0.61, "transport_electron_phonon_coupling": 0.75}}}, "ground_state": {"method": "r²SCAN", "program": "dft", "energy_above_hull_meV_per_atom": 13, "magnetic_order": "ferromagnetic"}, "notes_on_the_results": {"notes": ["The values aren't for the structure given, but for the one to which it relaxes again in PBEsol, where its volume is 3.1% smaller. The moments within its atoms' spheres are 19% below the ground state's, and its net moment is 4.50 μB per formula unit, against the ground state's 5.43.", "Any mean free path isn't scaled to the converged plasma energies, and its convergence wasn't checked. With an eighth of the points on the mesh for the Fermi surface, the resistivity differs by 1%. For any spin that carries much of the current, the full mesh's density of states is within 3% of the converged one. The phonons' own mesh wasn't refined. The phonons were calculated directly at none of the wavevectors that would double the primitive cell, so an instability there could be missed."]}, "run_times": {"this_property": ["PBEsol single point (4 atoms, 6×6×6 k-mesh, spin-polarised): 4 s on 4 vCPUs (AMD EPYC).", "PBEsol relaxation, 2 runs (4 atoms, spin-polarised): 7 s (1,024 k-points, 5 steps) and 18 s (17×17×17 k-mesh, 4 steps) on 4 vCPUs (AMD EPYC).", "PBEsol DFPT electron–phonon coupling with its ground state and Boltzmann resistivity (4 atoms, 9×9×9 k-mesh, 3×3×3 q-mesh, 26×26×26 fine k- and q-mesh, spin-polarised): 8.3 min on 16 vCPUs (AMD EPYC).", "Together these used 2.3 vCPU-hours."]}}